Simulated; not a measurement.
{"formula": "TlCuSe2", "space_group": "I-42d", "property": "relaxed structure and ground state", "method": {"name": "r²SCANh", "program": "dft", "in_general": "The crystal is relaxed with density functional theory in a plane-wave PAW code, using r²SCANh, a hybrid of r²SCAN with a tenth of exact exchange, with spin. DFT starts from a learned potential's guess (PET-MAD or PET-OMat) where that lies near the starting structure, and from the starting structure too where the guess goes far. A few collinear magnetic orders are tried wherever a moment survives, and the relaxation keeps the starting symmetry unless such an order lowers it. All this is at 0 K, for perfectly ordered crystals, without zero-point energy, spin–orbit coupling, a Hubbard U or long-range dispersion forces. Here r²SCAN relaxes each crystal first and searches its magnetic orders. r²SCANh then relaxes it again on a coarser k-mesh, and its energy is corrected to the usual mesh by the change that r²SCAN shows between the two. That leaves an error of about 2 meV per atom in an insulator, and up to 20 in a metal. Where both functionals give a crystal no moments and a gap of over 0.15 eV, and r²SCAN shows that the coarser mesh displaces its structure, that is corrected in the same way."}, "notes": ["r²SCANh began from r²SCAN's result, and ran on a coarser k-mesh. Its energy is corrected to the usual mesh by the change that r²SCAN shows between the two, which in a metal leaves it uncertain by 5 to 20 meV per atom."], "caution": "Some of these results are doubtful; see the notes after them.", "structure": {"cell": {"a": 5.864, "c": 11.842}, "sites": [["Tl", "4a", 0, 0, 0], ["Cu", "4b", 0, 0, 0.5], ["Se", "8d", 0.2913, 0.25, 0.125]], "relaxed_in": "r²SCANh", "starting_structure": "a measured one from the Crystallography Open Database", "before_relaxation": {"space_group": "I-42d", "cell": {"a": 5.844, "c": 11.623}, "sites": [["Tl", "4a", 0, 0, 0], ["Cu", "4b", 0, 0, 0.5], ["Se", "8d", 0.27, 0.25, 0.125]]}}, "values": {"volume_Å3_per_atom": 25.45, "density_g_per_cm3": 6.95, "formation_energy_eV_per_atom": -0.336, "magnetic_order": "none"}, "measured": ["Measured at an unlisted temperature: a = 5.844 Å and c = 11.623 Å (Hahn et al., Zeitschrift für anorganische und allgemeine Chemie 271, 153, 1953; COD 1542209). The relaxed volume is 2.6% larger. In the measured cell, the relaxed fractional coordinates put every atom within 0.13 Å of its measured place."], "notes_on_the_results": {"notes": ["Relaxed TlCuSe₂: space group I-42d, 8 atoms in the primitive cell, 25.45 Å³ per atom, 6.95 g/cm³", "Neighbours: Tl has 4 Se at 2.69 Å [TlSe₄ tetrahedron]. Cu has 4 Se at 2.42 Å [CuSe₄ tetrahedron, angles 104 to 112°]. Se has 2 Cu at 2.42 Å (119° apart) and 2 Tl at 2.69 Å.", "DFT ends in this structure both from the starting structure and from a learned potential's guess.", "Formation energy: −0.336 eV per atom, from hcp Tl (space group P6_3/mmc), fcc Cu (space group Fm-3m) and trigonal Se (space group P3_121).", "Magnetism: no moments. No lower state with moments came from a search in r²SCAN, or from a start with high spins in r²SCANh.", "r²SCAN had relaxed the crystal to 25.69 Å³ per atom.", "Band gap (r²SCANh): not settled. The run ends with no gap, but an unscreened hybrid keeps a slight overlap of bands that its start had, so a gap of a few tenths of an eV isn't ruled out."]}, "run_times": {"this_calculation": ["r²SCAN single point, 8 runs (8 atoms): from 7 s (75 k-points) to 25 s (432 k-points) on 4 vCPUs, summing to 1.8 min.", "r²SCAN relaxation, 2 runs (8 atoms, 4 steps): 10 s (75 k-points) and 16 s (200 k-points) on 4 vCPUs (Intel Xeon).", "r²SCANh single point, 4 runs (8 atoms, 75 k-points): from 97 s to 4.1 min (spin-polarised) on 16 vCPUs, summing to 11 min.", "PBEsol+U single point (8 atoms, 16 k-points, spin-polarised): 5 s on 4 vCPUs (AMD EPYC).", "r²SCANh relaxation (8 atoms, 75 k-points, 4 steps): 7.4 min on 16 vCPUs (Intel Xeon).", "Together these used 5.1 vCPU-hours."]}}